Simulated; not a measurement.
{"formula": "AgI", "space_group": "P6_3mc", "property": "the elastic constants, and the bulk, shear and Young's moduli", "method": {"name": "small strains, starting from the crystal as relaxed in rev-vdW-DF2", "program": "VASP 6.6.1", "run_in": "rev-vdW-DF2", "as_run": ["VASP strained the relaxed crystal, in rev-vdW-DF2."], "in_general": "The cell is strained slightly along each independent direction, its atoms are relaxed, and the elastic constants are read from the stresses, in the ground state's own method and magnetic order. The moduli are Hill's means for a dense polycrystal at 0 K. They say how a perfect crystal gives at first, and nothing of when it yields or breaks. Our DFT code, VASP or ABINIT gives the forces and stresses, and our own scripts fit the constants to them. Outside our DFT code they also relax the atoms, and they correct VASP's stress for its cutoff."}, "notes": ["VASP strained the relaxed crystal, in rev-vdW-DF2."], "values": {"bulk_modulus_in_GPa": 30, "shear_modulus_in_GPa": 4, "Young's_modulus_in_GPa": 13}, "structure": {"cell": {"a": 4.617, "c": 7.59}, "sites": [["Ag", "2b", "1/3", "2/3", 0], ["I", "2b", "1/3", "2/3", 0.3731]], "relaxed_in": "rev-vdW-DF2", "starting_structure": "a measured one from the Crystallography Open Database"}, "notes_on_the_results": {"notes": ["Elastic constants in GPa (atoms relaxed under strains of about 1%, x along a and y in the plane of a and b): C₁₁ = 35.5, C₁₂ = 28.0, C₁₃ = 24.8, C₃₃ = 42.7, C₄₄ = 3.7.", "A polycrystal, by Hill's mean: bulk modulus 29.8 GPa, shear modulus 4.4 GPa, Young's modulus 12.6 GPa, Poisson's ratio 0.43."]}, "run_times": {"this_calculation": ["The learned potential PET-OMat, finite-difference Hessian to precondition DFT's relaxation, 5 runs (4 atoms): 8 to 9 s each on 4 vCPUs (Intel Xeon), summing to 41 s.", "VASP, rev-vdW-DF2 relaxation in a fixed cell for the elastic constants, 5 runs (4 atoms, 196 k-points): from 58 s (1 step) to 4.6 min (5 steps) on 16 vCPUs (AMD EPYC), summing to 9.6 min.", "Together these used 2.6 vCPU-hours."]}}